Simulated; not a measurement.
{"formula": "In2Se3", "space_group": "C2/m", "property": "band gap", "method": {"name": "HSE06, without phonons or spin–orbit coupling, but for the values that name the coupling", "program": "dft", "known_error": "In our tests on 150 semiconductors to which it gave 1 to 4 eV, HSE06 missed the measured gap by 0.3 eV on average, and was up to about 1 eV too narrow in ionic ones."}, "notes": ["HSE06's band edges were sought on its k-mesh, at points where the ground state's bands lie at or near their edges, and where its own levels pointed to a narrower gap. So a place that symmetry doesn't fix is usually taken from those bands, and is only rough.", "Coordinates of k are in the reciprocal axes of the conventional cell."], "caution": "The crystal's structure or ground state is in some doubt; see the notes after the results.", "values": {"band_gap_eV": 1.0, "gap_type": "indirect", "valence_top_at": "zone-boundary point k = (0, 1, 0)", "conduction_bottom_at": "near k = (0.36, 0.97, −0.43)", "least_direct_gap_eV": 1.1, "least_direct_gap_at": "near k = (0.64, 0.03, −0.53)", "band_gap_with_spin_orbit_eV": 0.98}, "measured": ["Measured on In2Se3 (α): band gap 1.2 eV.", "Measured on In2Se3 (phase not stated): band gap 1.25 eV (298 K).", "Measured on In2Se3 (α): band gap 1.35 eV.", "Measured on In2Se3 (phase not stated): smallest direct gap 1.42 eV (direct)."], "structure": {"cell": {"a": 6.817, "b": 11.848, "c": 6.868, "beta": 110.1}, "sites": [["In", "2a", 0, 0, 0], ["In", "2d", 0, 0.5, 0.5], ["In", "4g", 0, 0.347, 0], ["Se", "4i", 0.2486, 0, 0.7366], ["Se", "8j", 0.2447, 0.3376, 0.7663]], "relaxed_in": "r²SCAN+rVV10", "starting_structure": "a calculated one from the Alexandria database"}, "ground_state": {"method": "r²SCAN+rVV10", "program": "dft", "energy_above_hull_meV_per_atom": 22, "band_gap_eV": 0.66, "magnetic_order": "none"}, "notes_on_the_results": {"notes": ["The gap with spin–orbit coupling is HSE06's, less the 0.02 eV that the coupling takes from the gap in r²SCAN on this structure.", "The remaining notes are on the crystal's structure and ground state.", "The crystal lies 22 meV per atom above another structure of this formula, one built by analogy with a form of In₂S₃, in space group I4_1/amd.", "Another structure of this formula, a measured one (COD 2106380) in space group P6_1, lies 17 meV per atom below the crystal."]}, "run_times": {"this_property": ["HSE06 single point with band energies (10 atoms, 4×4×4 k-mesh, bands at 5 k-points): 28 s on 16 vCPUs (AMD EPYC).", "r²SCAN single point, 2 runs (10 atoms): 8 s (36 k-points) and 23 s (180 k-points) on 4 vCPUs.", "r²SCAN single point with band energies, 2 runs (10 atoms, 100 k-points): 11 s (bands at 151 k-points) and 11 s (bands at 59 k-points) on 16 vCPUs (AMD EPYC).", "r²SCAN single point with band energies (10 atoms, 100 k-points, bands at 34 k-points): 23 s on 4 vCPUs (Intel Xeon).", "r²SCAN+SOC single point with band energies (10 atoms, 4×4×4 k-mesh, with a search for the band edges over many further k-points): 14 s on 16 vCPUs (AMD EPYC).", "Together these used 21 vCPU-minutes.", "Of these, the runs added for a study of the band edges with spin–orbit coupling (methods run: r²SCAN, r²SCAN+SOC) used 13 vCPU-minutes.", "A calculation may also rest on runs that weren't added for it."]}}